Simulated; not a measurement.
{"formula": "Ca(SeH)I", "space_group": "P6_3mc", "property": "effective masses", "method": {"name": "r²SCAN+rVV10 without spin–orbit coupling or phonons, as the bare bands' conductivity masses, averaged over each edge's carriers at 300 K", "program": "The DFT code and BoltzTraP2 26.3.1", "known_error": "In our tests against HSE06 with spin–orbit coupling, r²SCAN's mean masses were 8% off for the electrons of 12 semiconductors and 13% off for the holes of nine, which were mostly too light."}, "notes": ["A carrier's mass is the harmonic mean over directions.", "The distance to the next band is the least at one k-point, among the states within 0.1 eV of the edge.", "Spin–orbit coupling on its heavy atoms can change the masses markedly.", "Spin–orbit coupling splits a degenerate valence top, and can make the holes' density-of-states mass lighter.", "The remaining notes are on the crystal's structure and ground state.", "The gap in r²SCAN+rVV10 is typically 20 to 30% too narrow, by our tests.", "With spin–orbit coupling a gap in r²SCAN+rVV10 is usually too narrow, so it needn't be nearer the real one than the gap without."], "values": {"electron_mass_mₑ": 0.73, "electron_masses_by_direction_mₑ": {"in the ab plane": 0.57, "along c": 1.6}, "electron_density_of_states_mass_mₑ": 1.8, "effective_density_of_conduction_states_at_300_K_per_cm3": 6.3e+19, "conduction_bottom_at": "M", "distance_to_the_next_conduction_band_eV": 0.08, "hole_mass_mₑ": 1.6, "hole_masses_by_direction_mₑ": {"in the ab plane": 1.3, "along c": 2.6}, "hole_density_of_states_mass_mₑ": 2.6, "effective_density_of_valence_states_at_300_K_per_cm3": 1e+20, "valence_top_at": "Γ", "distance_to_the_next_valence_band_eV": 0.0}, "structure": {"cell": {"a": 4.538, "c": 13.048}, "sites": [["Ca", "2b", "1/3", "2/3", 0], ["H", "2a", 0, 0, 0.208], ["Se", "2a", 0, 0, 0.096], ["I", "2b", "1/3", "2/3", 0.3581]], "relaxed_in": "r²SCAN+rVV10", "starting_structure": "a calculated one, made by putting other elements into a structure from the Materials Project or the Crystallography Open Database and relaxing it with the learned potential PET-OMat"}, "ground_state": {"method": "r²SCAN+rVV10", "program": "dft", "energy_above_hull_meV_per_atom": 40, "magnetic_order": "none"}, "notes_on_the_results": {"notes": ["Two bands meet at the valence top, to within 5 meV."]}, "run_times": {"this_property": ["r²SCAN+rVV10 single point with band energies (8 atoms, 50 k-points, bands at 36 k-points): 8 s on 4 vCPUs (AMD EPYC).", "r²SCAN+rVV10 single point with band energies, 4 runs (8 atoms, 50 k-points): from 8 s (bands at 320 k-points) to 10 s (bands at 134 k-points) on 16 vCPUs, summing to 35 s.", "BoltzTraP2, band interpolation and Boltzmann transport (8 atoms, 6 bands, 280 irreducible k-points): 6 s on 4 vCPUs (AMD EPYC).", "Together these used 10 vCPU-minutes."]}}